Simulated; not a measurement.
{"material": "ZrO2 with Ca on 3.12% of the cation sites and compensating vacancies on 1.56% of the O sites, stress-free", "series": ["Fluorite oxides with 1 Ca on cation sites and 1 anion vacancy, in a cell of 32 formula units, stress-free: the host changes", "ZrO2 with 1 X on cation sites and 1 anion vacancy, in a cell of 32 formula units, stress-free: the element X changes", "ZrO2 with n Ca on cation sites and n anion vacancies, in a cell of 32 formula units, stress-free: the number n changes"], "method": "Plane-wave PAW DFT in our DFT code, with static nuclei, in a neutral periodic cell of 32 formula units, Zr31CaO63. Structures were searched with the learned potential PET-MAD, which also proposed the steps, and relaxed on r²SCAN+rVV10's forces at the k-point (¼, ¼, ¼). Values in r²SCAN, PBEsol and LDA are each relaxed again in that functional, on its own lattice, and HSE06's are single points on the r²SCAN+rVV10 structures. Energies, gaps and charges are taken on four k-points that include Γ, after a search for lower electronic states, which also tries spin in the main method, and in the others if the gap is narrow. A gap is between the last filled and the first empty level there, a defect's included. The smooth cutoff is centred at 570 eV, or 510 eV in HSE06. The cell's edges are free and its angles held. The polar phase's long axis is a, its polar and spacer layers alternate along b, and its polar axis is c. Space groups are those of the pure oxides. The starting state was tested for a plateau by relaxing its atoms further, towards 0.001 eV/Å, and then its cell if they moved, and any fall of over 0.5 meV per formula unit was kept. The reversed states and any minimum on a route weren't tested so. The cations are in one fixed quasi-random arrangement. Coordinations are Hoppe's effective ones, with their weighted bond lengths. The dopants' and vacancies' sites aren't searched again in the reversed state, so it can differ in energy. Uniform reversal is a climbing elastic band on which the rows of anions along c are held in step, as is the ions' net shift along a and b. The atoms are otherwise free. A barrier is its top over the starting state. That top wasn't tested for a second unstable direction, so a lower way may lie beside it. The polarisation is half the charge that a reversal moves along c, by Berry phases. Those phases, and the images' and the reversed state's energies, are at (¼, ¼, ¼). The steepest slope is the field along c at which the band's own path would run downhill throughout. Nothing is relaxed in a field, so it only estimates the intrinsic coercive field. Real films switch by nuclei and moving walls, at lower fields. The free path holds no atoms, and its barrier depends on the cell's size. It was searched with PET-MAD, on which its way between the saddles rests. The other methods have only the saddle that is highest in the main one.", "known_errors": ["The checks against measurements give mean differences, for r²SCAN+rVV10 unless another method is named. Our marks were set beforehand. A value's is in brackets, and changes between compositions or stresses have to be within 50% of their size, with 80% going the right way.", "The polarisation by the tetragonal route, against spontaneous ones inferred from Y-doped HfO2 films: 12% off on 3 values (mark 20%). This met our marks.", "That polarisation, against √3 times the remanent one of (111) HfO2 films with Ce, Y or Zr: 2.1 times as large on 5 values (mark 20%); the changes are 46% off; 2 of 2 go the right way. This missed our marks. A remanent value counts only the part of a film that is polar and switches.", "The steepest slope of a uniform reversal's energy against its polarisation, on the route where it's least, against the coercive fields along c of (111) HfO2 films with Ce, Y or Zr: 7.7 times as large on 5 values (mark 50%). This missed our marks. Films switch by nuclei and moving walls.", "Barriers have no measured values. Other dopants weren't checked, nor the effects of vacancies or strain.", "VASP's r²SCAN+rVV10 differs by 4% on 22 barriers (of 74 meV per formula unit on average).", "In undoped crystals, on 24 barriers (of 106 meV per formula unit on average), the differences from the RPA are 5% for r²SCAN+rVV10, 7% for r²SCAN, 5% for PBEsol, 9% for LDA and 12% for HSE06.", "The free path is searched twice, the second time harder, and the lower sound one is kept. ", "Our DFT code warns that the Berry phases' mesh is coarse, but 2×2×4 k-points changed 15 polarisations by 0.3% at most.", "Another quasi-random arrangement of the dopants changed 48 uniform barriers by 11% on average, and 37 meV per formula unit at most."], "starting_state": {"r²SCAN+rVV10": {"a_b_c_A": [5.273, 5.065, 5.103], "volume_per_cation_site_A3": 34.07, "by_element": {"Ca": {"coordination": 6.0, "bond_A": 2.301, "bader_charge_e": 1.58}, "Zr": {"coordination": 6.7, "bond_A": 2.143, "bader_charge_e": 2.69}, "O": {"coordination": 3.4, "bond_A": 2.144, "bader_charge_e": -1.35}}, "mean_anion_shifts_from_fluorite_A": {"tetragonal_along_a": 0.347, "polar_along_c": 0.275, "antipolar_along_c": 0.269}}, "gap_eV": {"r²SCAN+rVV10": 3.89, "HSE06": 5.02}}, "uniform_reversal": {"by the tetragonal structure": {"motion": "The threefold oxygens go back through their fluorite sites, and the same layers end polar.", "barrier_meV_per_formula_unit": {"r²SCAN+rVV10": 31.4, "r²SCAN": 31.0, "PBEsol": 30.8, "HSE06": 30.3}, "polarisation_uC_per_cm2": {"r²SCAN+rVV10": 48.4, "r²SCAN": 46.7, "PBEsol": 49.3, "LDA": 50.8}, "steepest_slope_as_a_field_there_and_back_MV_per_cm": {"r²SCAN+rVV10": [7.9, 5.8], "r²SCAN": [7.7, 5.8], "PBEsol": [7.8, 6.0], "LDA": [7.3, 7.2]}, "reversed_state's_energy_meV_per_formula_unit": {"r²SCAN+rVV10": 14.0, "r²SCAN": 13.3, "PBEsol": 12.7, "LDA": 13.0}, "r²SCAN+rVV10": {"tetragonal_minimum": "yes", "anions'_mean_travel_against_the_cations_A": 0.529, "effective_charge_of_an_anion_over_that_travel_e": -1.97, "images": {"charge_switched_uC_per_cm2": [0.0, 6.4, 12.6, 19.3, 25.6, 36.2, 47.3, 58.6, 67.9, 75.5, 83.7, 90.3, 96.8], "energy_meV_per_formula_unit": [0.0, 4.9, 15.0, 24.1, 26.8, 20.2, 13.5, 19.6, 28.5, 31.3, 26.2, 18.2, 14.0], "largest_force_left_eV_per_A": 0.04}}, "top": {"r²SCAN+rVV10": {"a_b_c_A": [5.24, 5.097, 5.105], "volume_per_cation_site_A3": 34.09, "by_element": {"Ca": {"coordination": 6.4, "bond_A": 2.304, "bader_charge_e": 1.58}, "Zr": {"coordination": 6.4, "bond_A": 2.137, "bader_charge_e": 2.69}, "O": {"coordination": 3.3, "bond_A": 2.141, "bader_charge_e": -1.35}}, "mean_anion_shifts_from_fluorite_A": {"tetragonal_along_a": 0.297, "polar_along_c": -0.131, "antipolar_along_c": -0.106}}, "gap_eV": {"r²SCAN+rVV10": 4.21, "HSE06": 5.34}}}, "with the layers changing roles": {"motion": "The spacer layers turn polar as the polar ones turn into spacers. Halfway is the Pbcn structure, or the tetragonal one where the antipolar shift vanishes.", "barrier_meV_per_formula_unit": {"r²SCAN+rVV10": 40.4, "r²SCAN": 39.2, "PBEsol": 40.1, "LDA": 38.4, "HSE06": 39.0}, "polarisation_uC_per_cm2": {"r²SCAN+rVV10": 49.0, "r²SCAN": 47.0, "PBEsol": 49.6, "LDA": 51.4}, "steepest_slope_as_a_field_there_and_back_MV_per_cm": {"r²SCAN+rVV10": [8.1, 7.2], "r²SCAN": [7.9, 7.0], "PBEsol": [7.8, 7.1], "LDA": [9.6, 6.8]}, "reversed_state's_energy_meV_per_formula_unit": {"r²SCAN+rVV10": 18.3, "r²SCAN": 17.4, "PBEsol": 18.5, "LDA": 20.3}, "antipolar_shift_near_halfway_A": {"r²SCAN+rVV10": 0.02, "r²SCAN": 0.02, "PBEsol": 0.02, "LDA": 0.02}, "r²SCAN+rVV10": {"anions'_mean_travel_against_the_cations_A": 0.536, "effective_charge_of_an_anion_over_that_travel_e": -1.97, "images": {"charge_switched_uC_per_cm2": [0.0, 4.8, 9.6, 15.0, 21.1, 32.9, 41.1, 55.1, 62.5, 69.8, 75.8, 82.0, 87.5, 92.7, 98.0], "energy_meV_per_formula_unit": [0.0, 3.0, 10.2, 19.4, 26.3, 26.7, 19.7, 19.6, 28.5, 37.8, 40.3, 36.6, 29.1, 21.5, 18.3], "largest_force_left_eV_per_A": 0.07}}, "top": {"r²SCAN+rVV10": {"a_b_c_A": [5.246, 5.1, 5.106], "volume_per_cation_site_A3": 34.15, "by_element": {"Ca": {"coordination": 6.3, "bond_A": 2.312, "bader_charge_e": 1.58}, "Zr": {"coordination": 6.3, "bond_A": 2.135, "bader_charge_e": 2.69}, "O": {"coordination": 3.2, "bond_A": 2.139, "bader_charge_e": -1.35}}, "mean_anion_shifts_from_fluorite_A": {"tetragonal_along_a": 0.302, "polar_along_c": -0.132, "antipolar_along_c": 0.12}}, "gap_eV": {"r²SCAN+rVV10": 4.16, "HSE06": 5.27}}}, "across the cation planes": {"motion": "The threefold oxygens go on through a plane of cations, by the Pbcm structure. That moves charge the opposite way to the other two routes.", "barrier_meV_per_formula_unit": {"r²SCAN+rVV10": 131.4, "r²SCAN": 143.1, "PBEsol": 135.8, "LDA": 133.3, "HSE06": 163.3}, "polarisation_uC_per_cm2": {"r²SCAN+rVV10": 65.4, "r²SCAN": 66.6, "PBEsol": 65.2, "LDA": 65.4}, "steepest_slope_as_a_field_there_and_back_MV_per_cm": {"r²SCAN+rVV10": [14.5, 14.5], "r²SCAN": [15.5, 15.4], "PBEsol": [15.2, 15.3], "LDA": [15.4, 15.4]}, "reversed_state's_energy_meV_per_formula_unit": {"r²SCAN+rVV10": -0.1, "r²SCAN": 0.0, "PBEsol": -0.1, "LDA": -0.1}, "r²SCAN+rVV10": {"anions'_mean_travel_against_the_cations_A": 0.705, "effective_charge_of_an_anion_over_that_travel_e": -2.0, "images": {"charge_switched_uC_per_cm2": [0.0, 8.3, 18.3, 31.3, 47.3, 65.4, 83.4, 99.4, 112.5, 122.5, 130.8], "energy_meV_per_formula_unit": [0.0, 7.5, 31.6, 71.5, 112.6, 131.1, 112.7, 71.7, 31.7, 7.6, -0.1], "largest_force_left_eV_per_A": 0.04}}, "top": {"r²SCAN+rVV10": {"a_b_c_A": [5.306, 5.015, 5.001], "volume_per_cation_site_A3": 33.27, "by_element": {"Ca": {"coordination": 5.3, "bond_A": 2.278, "bader_charge_e": 1.58}, "Zr": {"coordination": 6.0, "bond_A": 2.124, "bader_charge_e": 2.67}, "O": {"coordination": 3.1, "bond_A": 2.114, "bader_charge_e": -1.34}}, "mean_anion_shifts_from_fluorite_A": {"tetragonal_along_a": 0.358, "polar_along_c": 0.615, "antipolar_along_c": 0.615}}, "gap_eV": {"r²SCAN+rVV10": 3.67, "HSE06": 4.75}}}}, "easiest_uniform_route": {"r²SCAN+rVV10": "by the tetragonal structure", "r²SCAN": "by the tetragonal structure", "PBEsol": "by the tetragonal structure", "HSE06": "by the tetragonal structure"}, "lowest_free_path_found": {"search": "PET-MAD relaxed 14 paths, towards 3 reversed states. The one that was kept, by its r²SCAN+rVV10 top, began as the route by the tetragonal structure, taken as a moving front. It has 2 high summits in PET-MAD, of which r²SCAN+rVV10 refined 1.", "barrier_meV_per_formula_unit": {"r²SCAN+rVV10": 26.0, "r²SCAN": 26.7, "PBEsol": 25.6, "LDA": 19.9, "HSE06": 26.7}, "r²SCAN+rVV10": {"barrier_eV_per_cell": 0.83, "barrier_over_the_lowest_uniform_one": 0.83, "rows_of_oxygen_at_the_top": {"under a fifth of the way": 0, "on their way": 7, "over four fifths of the way": 1}}, "top": {"r²SCAN+rVV10": {"a_b_c_A": [5.228, 5.095, 5.103], "volume_per_cation_site_A3": 33.99, "by_element": {"Ca": {"coordination": 6.6, "bond_A": 2.325, "bader_charge_e": 1.58}, "Zr": {"coordination": 6.4, "bond_A": 2.141, "bader_charge_e": 2.69}, "O": {"coordination": 3.3, "bond_A": 2.145, "bader_charge_e": -1.35}}, "mean_anion_shifts_from_fluorite_A": {"tetragonal_along_a": 0.285, "polar_along_c": -0.104, "antipolar_along_c": -0.08}}, "gap_eV": {"r²SCAN+rVV10": 4.33, "HSE06": 5.45}}}, "changes": {"from": "ZrO2, stress-free", "the barrier to uniform reversal by the tetragonal structure, in meV per formula unit": {"r²SCAN+rVV10": -10.8, "r²SCAN": -9.8, "PBEsol": -10.7, "HSE06": -10.8, "methods_agree_on_the_sign": "yes"}, "the barrier to uniform reversal with the layers changing roles, in meV per formula unit": "Not compared, as the two cases' bands pass by different structures halfway.", "the barrier to uniform reversal across the cation planes, in meV per formula unit": {"r²SCAN+rVV10": 2.3, "r²SCAN": 0.7, "PBEsol": 1.0, "LDA": 2.6, "HSE06": -0.5, "methods_agree_on_the_sign": "too close to tell"}, "the barrier on the lowest free path found, in meV per formula unit": {"r²SCAN+rVV10": -16.2, "r²SCAN": -14.1, "PBEsol": -16.0, "LDA": -18.4, "HSE06": -14.2, "methods_agree_on_the_sign": "yes", "note": "The two paths differ in kind, as only one has its rows in step at its top."}, "the polarisation that reverses by the tetragonal structure, in μC/cm²": {"r²SCAN+rVV10": -5.3, "r²SCAN": -5.0, "PBEsol": -5.2, "LDA": -5.6, "methods_agree_on_the_sign": "yes"}, "the polarisation that reverses across the cation planes, in μC/cm²": {"r²SCAN+rVV10": -1.1, "r²SCAN": -1.2, "PBEsol": -1.0, "LDA": -0.7, "methods_agree_on_the_sign": "yes"}}, "r²SCAN+rVV10_structure_at_the_top_by_the_tetragonal_structure": {"cell_A": [[10.481, 0.0, 0.0], [0.0, 10.194, 0.0], [0.0, 0.0, 10.21]], "fractional_positions": {"Ca": "0.9970 0.0056 0.0269", "Zr": "0.9937 0.0049 0.5287; 0.0066 0.2395 0.2736; 0.0092 0.2449 0.7782; 0.9932 0.5056 0.0278; 0.9949 0.4946 0.5167; 0.0074 0.7495 0.2764; 0.0204 0.7323 0.7605; 0.2544 0.0022 0.2725; 0.2594 0.0103 0.7822; 0.2396 0.2471 0.0269; 0.2408 0.2476 0.5277; 0.2554 0.5054 0.2785; 0.2652 0.5086 0.7825; 0.2359 0.7486 0.0295; 0.2477 0.7538 0.5248; 0.4920 0.0062 0.0287; 0.4886 0.0084 0.5271; 0.5040 0.2463 0.2761; 0.5096 0.2537 0.7773; 0.4897 0.5087 0.0328; 0.4908 0.5053 0.5259; 0.5082 0.7458 0.2823; 0.5167 0.7486 0.7793; 0.7562 0.0031 0.2730; 0.7441 0.0137 0.7651; 0.7419 0.2411 0.0264; 0.7441 0.2520 0.5203; 0.7573 0.5020 0.2756; 0.7633 0.5076 0.7770; 0.7396 0.7427 0.0353; 0.7515 0.7507 0.5270", "O": "0.1458 0.1233 0.1546; 0.1026 0.1159 0.3996; 0.1446 0.1115 0.6457; 0.1167 0.1265 0.8927; 0.0801 0.3580 0.1255; 0.1581 0.3648 0.3812; 0.0824 0.3532 0.6244; 0.1693 0.3651 0.8766; 0.1420 0.6103 0.1460; 0.1050 0.6183 0.3977; 0.1513 0.6176 0.6498; 0.1130 0.6160 0.8980; 0.0991 0.8540 0.1395; 0.1631 0.8627 0.3796; 0.0907 0.8551 0.6197; 0.1475 0.8650 0.8754; 0.3927 0.1371 0.1484; 0.3516 0.1335 0.3985; 0.3934 0.1409 0.6495; 0.3599 0.1405 0.9006; 0.3326 0.3968 0.1243; 0.4106 0.3913 0.3762; 0.3324 0.3970 0.6249; 0.4215 0.4011 0.8744; 0.3902 0.6404 0.1512; 0.3553 0.6337 0.3990; 0.4036 0.6413 0.6490; 0.3614 0.6432 0.9001; 0.3376 0.8971 0.1203; 0.4110 0.8885 0.3806; 0.3375 0.8973 0.6274; 0.4188 0.8971 0.8720; 0.6396 0.1107 0.1448; 0.6021 0.1161 0.3944; 0.6404 0.1274 0.6426; 0.6039 0.1182 0.8948; 0.5822 0.3555 0.1238; 0.6589 0.3611 0.3758; 0.5860 0.3686 0.6285; 0.6732 0.3574 0.8719; 0.6381 0.6132 0.1551; 0.6065 0.6187 0.4046; 0.6540 0.6289 0.6546; 0.6115 0.6169 0.9039; 0.5851 0.8573 0.1301; 0.6629 0.8607 0.3825; 0.5965 0.8765 0.6370; 0.6819 0.8644 0.8838; 0.8802 0.1453 0.1566; 0.8531 0.1251 0.4039; 0.8923 0.1328 0.6484; 0.8541 0.1254 0.8931; 0.8286 0.4005 0.1143; 0.9065 0.3823 0.3741; 0.8334 0.3926 0.6229; 0.9212 0.4004 0.8692; 0.8924 0.6334 0.1509; 0.8534 0.6278 0.4004; 0.9032 0.6247 0.6434; 0.8650 0.6563 0.8943; 0.8381 0.8840 0.1305; 0.9080 0.8817 0.3894; 0.8521 0.8789 0.6569"}}, "run_times": ["tighter r²SCAN+rVV10 relaxations of the phases in our DFT code, 4 runs (95 atoms): 75 to 150 s each on 8 vCPUs (Intel Xeon).", "one route's r²SCAN+rVV10 relaxations and elastic bands in our DFT code, with starts and steps from PET-MAD, 3 runs (95 atoms): 873 to 3,727 s each on 4 vCPUs (AMD EPYC).", "one route's r²SCAN+rVV10 relaxations and elastic bands in our DFT code, with starts and steps from PET-MAD (95 atoms): 1,266 s on 8 vCPUs (AMD EPYC).", "a search for paths with PET-MAD, and its r²SCAN+rVV10 saddles in our DFT code, 2 runs (95 atoms): 882 to 1,523 s each on 16 vCPUs (AMD EPYC).", "r²SCAN+rVV10 single points in our DFT code, with a search for lower electronic states and Bader charges (95 atoms): 652 s on 16 vCPUs (AMD EPYC).", "the phases, bands and saddle relaxed again in r²SCAN, in our DFT code, with steps from PET-MAD (95 atoms): 1,278 s on 8 vCPUs (AMD EPYC).", "tighter r²SCAN relaxations of the phases in our DFT code (95 atoms): 367 s on 8 vCPUs (AMD EPYC).", "r²SCAN single points in our DFT code, with a search for lower electronic states (95 atoms): 280 s on 16 vCPUs (AMD EPYC).", "the phases, bands and saddle relaxed again in PBEsol, in our DFT code, with steps from PET-MAD (95 atoms): 897 s on 8 vCPUs (AMD EPYC).", "tighter PBEsol relaxations of the phases in our DFT code (95 atoms): 165 s on 8 vCPUs (Intel Xeon).", "PBEsol single points in our DFT code, with a search for lower electronic states (95 atoms): 62 s on 16 vCPUs (AMD EPYC).", "the phases, bands and saddle relaxed again in LDA, in our DFT code, with steps from PET-MAD (95 atoms): 1,069 s on 8 vCPUs (AMD EPYC).", "tighter LDA relaxations of the phases in our DFT code (95 atoms): 144 s on 8 vCPUs (Intel Xeon).", "LDA single points in our DFT code, with a search for lower electronic states (95 atoms): 82 s on 16 vCPUs (AMD EPYC).", "HSE06 single points in our DFT code, with a search for lower electronic states (95 atoms): 58 s on one H200.", "r²SCAN+rVV10 single points in our DFT code, with a search for lower electronic states and Berry phases (95 atoms): 737 s on 16 vCPUs (AMD EPYC).", "r²SCAN single points in our DFT code, with a search for lower electronic states and Berry phases (95 atoms): 744 s on 16 vCPUs (AMD EPYC).", "PBEsol single points in our DFT code, with a search for lower electronic states and Berry phases (95 atoms): 217 s on 16 vCPUs (AMD EPYC).", "LDA single points in our DFT code, with a search for lower electronic states and Berry phases (95 atoms): 203 s on 16 vCPUs (AMD EPYC)."]}